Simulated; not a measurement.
{"formula": "FeNb2Se4", "space_group": "C2/m", "property": "orbital make-up of the electronic states", "method": {"name": "r²SCAN, with Löwdin's projections of the states", "program": "our DFT code", "known_error": "In our tests on 61 crystals, our DFT code and VASP agreed within 0.05 eV on a centre and 1 point on a share nine times in ten, but another choice of orbitals often changes a share by 10 to 60% of itself, and typically moves a centre by 0.1 eV, or by 0.3 for an early metal's d and 0.7 for a metal's p."}, "notes": ["Our DFT code projects the states on free atoms' orbitals, made orthogonal by Löwdin's method, and our own script averages over energy, so counts and shares are approximate.", "A shell's centre is the mean energy of the middle 80% of its filled states, over all its element's atoms, and its marks are the means around their 10% and 90% points. Its count includes its share of the bonds, so a formally empty shell has one too.", "Energies are from the Fermi level, and states are counted down to −12 eV, or −17 for Nb 4d and Se 4p. A shell may have gaps between its marks, so its centre is a mean and needn't be a level. Weight in a distant band can pull a mark far out, and the centre too.", "Densities of states are of both spins, and are converged to about 5%, except beside narrow peaks and in dips. Those at the Fermi level are averaged over about 0.1 eV, so beside a steep edge they take in its tail.", "The rest of the states lies in shells that aren't named, such as most elements' outer s, or in no orbital, as between the atoms. Most metals' empty p shells aren't projected on, so their neighbours' counts and shares take in part of that weight.", "These states are calculated without spin–orbit coupling, which would split Se 4p.", "The remaining notes are on the crystal's structure and ground state.", "Without a U, r²SCAN can turn an insulating sulfide or selenide with moments into a metal, as r²SCAN did GaV₄S₈ in our tests, though most such metals had no gap in HSE06 either.", "r²SCAN can give a metal moments that are too large, or that the real one lacks, and can choose the wrong order.", "r²SCAN puts the magnetic metals Cr, Fe and Co too low in energy beside many of their compounds, so this crystal's energy above the hull may be too high."], "values": {"filled_shells": {"Fe 3d": {"electrons_per_atom": 6.5, "centre_eV": -3.05, "lower_mark_eV": -5.0, "upper_mark_eV": -0.4}, "Nb 4d": {"electrons_per_atom": 4.2, "centre_eV": -2.69, "lower_mark_eV": null, "upper_mark_eV": -0.4}, "Se 4p": {"electrons_per_atom": 4.5, "centre_eV": -3.76, "lower_mark_eV": -5.8, "upper_mark_eV": -1.6}}, "states_at_the_fermi_level_per_eV_per_atom": 0.3, "mean_states_per_eV_per_atom_in_ranges_from_the_fermi_level": {"−1.5 to 0 eV": 0.59, "−0.3 to 0 eV": 0.52, "0 to 0.3 eV": 0.27, "0 to 1.5 eV": 0.45}, "shares_at_the_fermi_level_percent": {"Nb 4d": 57, "Se 4p": 23, "Fe 3d": 17, "the rest": 3}, "states_at_the_fermi_level_per_eV_per_atom_of_its_element": {"Fe 3d": 0.36, "Nb 4d": 0.6, "Se 4p": 0.12}}, "structure": {"cell": {"a": 13.887, "b": 3.508, "c": 6.327, "beta": 116.1}, "sites": [["Fe", "2a", 0, 0, 0], ["Nb", "4i", 0.2554, 0, 0.3161], ["Se", "4i", 0.1026, 0, 0.4428], ["Se", "4i", 0.3627, 0, 0.0251]], "relaxed_in": "r²SCAN", "starting_structure": "a calculated one from the Alexandria database"}, "ground_state": {"method": "r²SCAN", "program": "our DFT code", "energy_above_hull_meV_per_atom": 62, "magnetic_order": "antiferromagnetic"}, "notes_on_the_results": {"notes": ["Part of Nb 4d lies far down, among the s bands, which pull its lower mark down to −7.9 eV, so that isn't given as a value.", "Within 1.5 eV of the Fermi level the density of states, per eV and atom and averaged over about 0.1 eV, is highest (0.84) at −0.35 eV. It stays above half of that from −1.23 to −0.08 eV. Within 1.5 eV of the Fermi level it is lowest (0.23) at +0.10 eV."]}, "run_times": {"this_property": ["Our DFT code, r²SCAN single point with density of states (14 atoms, 11×11×11 k-mesh, 19×19×19 k-mesh for the density of states, spin-polarised): 7.8 min on 16 vCPUs (AMD EPYC)."]}}